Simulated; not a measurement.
{"molecule": "AlMe", "what": "How methylaluminium ionises, takes up an electron and breaks into ions, in the gas", "formula": "CH3Al", "ligands": {"Me": "methyl"}, "about": "Each species is calculated as one molecule in vacuum, in its lowest form found. Molecules are chosen to fill series, and some have never been made.", "series": ["The ions of MMe, in the gas", "The ions of AlX, in the gas", "The ions of AlHₙMe, in the gas", "The ions of AlMeₙ, in the gas", "The ions of AlMeFₙ, in the gas", "The ions of AlMeClₙ, in the gas", "The ions of AlMeBrₙ, in the gas", "The ions of AlMeIₙ, in the gas", "The ions of AlMe(NH2)ₙ, in the gas", "The ions of AlMe(NMe2)ₙ, in the gas", "The ions of AlMe(OH)ₙ, in the gas", "The ions of AlMe(OMe)ₙ, in the gas", "Ions by the loss of Me from MMe, in the gas", "Ions by the loss of X from AlX, in the gas", "Ions by the loss of Me from AlHₙMe, in the gas", "Ions by the loss of Me from AlMeₙ, in the gas", "Ions by the loss of Me from AlMeFₙ, in the gas", "Ions by the loss of Me from AlMeClₙ, in the gas", "Ions by the loss of Me from AlMeBrₙ, in the gas", "Ions by the loss of Me from AlMeIₙ, in the gas", "Ions by the loss of Me from AlMe(NH2)ₙ, in the gas", "Ions by the loss of Me from AlMe(NMe2)ₙ, in the gas", "Ions by the loss of Me from AlMe(OH)ₙ, in the gas", "Ions by the loss of Me from AlMe(OMe)ₙ, in the gas"], "method": {"program": "PySCF 2.15.1, with density fitting. Our own code converges most of its orbitals, by direct minimisation, moves the atoms, and does some of its sums in a faster order.", "structures": "Relaxed in ωB97X-D3(BJ) and def2-TZVP (def2-SVP on C and H past 12 atoms), with core potentials beyond Kr, and with diffuse s and p functions for an anion. Differences of its forces gave the harmonic vibrations. Hirshfeld's charges and spins rest on spherical, spin-restricted Hartree–Fock atoms in their ground configurations, with fractional fillings.", "search": "A neutral's shapes, conformers and spins were searched with the learned potential OrbMol-v2, and then with DFT. Each ion was relaxed in its likely spins, first in def2-SVP, from the neutral's structure, from forms that the potential proposed and, with up to 8 atoms, from stretched and bent ones. It's the lowest form that any start reached, even if its bonds changed. Other isomers weren't searched for, and may lie lower.", "energies": "Differences of single points on those structures, with all electrons and scalar relativity (X2C), in x2c-TZVPPall with diffuse s, p and d functions (on H, x2c-TZVPall with a diffuse s). Each electronic state is the lowest found in ωB97X-D3(BJ), and the other methods start from it. Open shells are unrestricted, and so is a singlet where that was found to lower it. The main method is ωB97M-V, whose VV10 term is added after convergence, and B2GP-PLYP is a double hybrid. Each species has the spin that is lowest in ωB97M-V, unless all three other functionals put another lower. PBE0, and r²SCAN more so, tend to spread a hole or an extra electron too widely, which makes such ions too stable. An anion counts only if it holds its electron, in ωB97M-V and at its own structure, since the energy of one that doesn't depends on the basis.", "CCSD(T)": "On BHandHLYP's determinant of the same state, in x2c-QZVPPall with diffuse s to f functions (on H, x2c-TZVPPall with diffuse s and p). The empty orbitals are cut to the natural ones with fillings over about 10⁻⁴, and MP2 adds the rest. The valence is correlated, with the outer core of groups 1 to 12 and the filled d shell of groups 13 and 14. It isn't extrapolated to a complete basis.", "shared_terms": "Every method's value includes the same spin–orbit shift, from two-component X2C with Boettger's screening, in a split-valence basis, with 30% exact and 70% non-collinear Slater exchange, whose spin part is scaled where a transition metal's spin would otherwise change. In tests that scaling itself lowered a state by up to 0.14 eV (2% of an ionisation energy), and which states had it isn't recorded. The shift can also miss much of a degenerate level's lowering, which matters most in small radicals of heavy metals. Adiabatic values and thresholds are for 0 K, with the same unscaled zero-point energies. Vertical ones have none. An affinity is positive where the anion lies below the neutral.", "neutrals_whose_search_was_refined_in_PBE0-D3(BJ)_in_dft": ["AlMe", "CH3"]}, "checks_against_measurements": ["On 58 measured vertical ionisation energies of main-group molecules (all closed-shell, and mostly halides, hydrides and organics), ωB97M-V is off by a mean of 0.14 eV (1.3%), which passes the limit of 3% that was set beforehand, as do its trends. Its mean signed error is -0.7%, and its largest is 0.64 eV. Its differences between related molecules are 8% off, and 123 of the 123 that are clearly not zero have the right sign. The other methods' mean errors are PBE0-D3(BJ) 2.6% on 58, r²SCAN-D4 3.9% on 58, B2GP-PLYP-D3(BJ) 1.5% on 58, CCSD(T) 0.8% on 57.", "On 34 measured adiabatic ionisation energies of main-group molecules (mostly small hydrides, halides and alkyls, and none of Ga, In, Sn or Zn), ωB97M-V is off by a mean of 0.16 eV (1.6%), which passes the limit of 3% that was set beforehand, as do its trends. Its mean signed error is -1.5%, and its largest is 0.49 eV. Its differences between related molecules are 6% off, and 62 of the 63 that are clearly not zero have the right sign. The other methods' mean errors are PBE0-D3(BJ) 2.0% on 52, r²SCAN-D4 2.6% on 52, B2GP-PLYP-D3(BJ) 1.4% on 52, CCSD(T) 0.7% on 52. Cases that ωB97M-V was probably fitted to don't count for it.", "On 16 measured thresholds of dissociative ionisation (of halomethanes, three hydrides and three carbonyls), ωB97M-V is off by a mean of 0.25 eV (2.1%), which passes the limit of 3% that was set beforehand, as do its trends. It had no case like this one, so this counts as unchecked.", "Vertical affinities and the other thresholds have no check of their own."], "check_of_the_search": "120 of these molecules, of up to 25 atoms, were drawn at random and calculated again from other starts, with twice the search. Of 63 main-group ones, 59 kept their ionisation energies and adiabatic affinity within 0.05 eV (about 0.5% of an ionisation energy), and in 1 a value changed by over 0.2 eV or only one search found the ion. Of 57 with a transition metal, 54 kept their ionisation energies and adiabatic affinity within 0.05 eV (about 0.5% of an ionisation energy), and in none a value changed by over 0.2 eV or only one search found the ion.", "check_in_a_second_code": "Psi4 1.11 repeated ωB97M-V's single points for 56 small molecules drawn at random, from its own first guess and with no search for the electronic state. Of 99 adiabatic ionisation energies and affinities, 88 agree within 0.02 eV (about 0.2% of an ionisation energy, or 1% of an affinity), and 9 differ by over 0.1 eV. In 8 of those Psi4's total energies are the higher, as they would be if it stopped in a higher state. The median difference is 0.3 meV. ", "ionisation": {"vertical_ionisation_energy": {"eV": {"ωB97M-V": 7.77, "PBE0-D3(BJ)": 7.68, "r²SCAN-D4": 7.59, "B2GP-PLYP-D3(BJ)": 7.71, "CCSD(T)": 7.88}, "agreement": "They agree on its sign, and span 0.29 eV (4% of ωB97M-V's).", "of_which_eV": {"spin–orbit": 0.0}}, "adiabatic_ionisation_energy": {"eV": {"ωB97M-V": 7.74, "PBE0-D3(BJ)": 7.65, "r²SCAN-D4": 7.56, "B2GP-PLYP-D3(BJ)": 7.67, "CCSD(T)": 7.85}, "agreement": "They agree on its sign, and span 0.29 eV (4% of ωB97M-V's).", "of_which_eV": {"zero-point": 0.02, "spin–orbit": 0.0}}, "the_ion's_relaxation_from_the_neutral's_structure_in_ωB97M-V_eV": -0.06, "the_orbital_that_is_emptied_in_ωB97M-V": {"percent_on": {"Al 3s": 41, "C 2p": 24, "Al 3p": 23, "C 2s": 4, "beyond the free atoms' filled and partly filled shells": 5}, "rms_radius_Å": 1.8, "without_that_electron_it_is_a": "doublet"}}, "attachment": {"notes": ["At the neutral's structure, AlMe⁻ isn't bound in these calculations, so no vertical affinity is given.", "The lowest form found of AlMe⁻ doesn't hold its electron in ωB97M-V."]}, "breaking": {"a_threshold_is": "The least energy that an electron has to bring, for two parts at rest in their lowest forms. An ion can appear later than that, since no barrier or rate of breaking is calculated, and attachment happens only at the molecule's resonances, which aren't calculated either. A negative threshold means that the step gives out energy. To break a bond into neutrals or an ion pair, an electron usually has to excite the molecule first, which can take several eV more than the energy given. Only the breaks that are listed were calculated, and another, such as one within a ligand or the loss of H2 or HX, may need less.", "breaks": [{"parts": [{"species": "Al", "name": "aluminium atom", "spins": {"Al": "doublet", "Al⁺": "singlet", "Al⁻": "triplet"}, "in_ωB97M-V_eV": {"adiabatic ionisation energy": 5.66, "adiabatic electron affinity": 0.32}}, {"species": "CH3", "name": "methyl radical", "spins": {"CH3": "doublet", "CH3⁺": "singlet", "CH3⁻": "singlet"}, "in_ωB97M-V_eV": {"adiabatic ionisation energy": 9.74, "adiabatic electron affinity": 0.05}}], "thresholds": [{"bond dissociation energy at 0 K": "AlMe → Al + CH3", "eV": {"ωB97M-V": 3.12, "PBE0-D3(BJ)": 2.94, "r²SCAN-D4": 2.8, "B2GP-PLYP-D3(BJ)": 2.97, "CCSD(T)": 3.04}, "agreement": "They agree on its sign, and span 0.32 eV (10% of ωB97M-V's).", "of_which_eV": {"zero-point": -0.1, "spin–orbit": -0.01}}, {"dissociative ionisation": "e⁻ + AlMe → Al⁺ + CH3 + 2 e⁻", "eV": {"ωB97M-V": 8.78, "PBE0-D3(BJ)": 9.02, "r²SCAN-D4": 8.96, "B2GP-PLYP-D3(BJ)": 8.85, "CCSD(T)": 9.01}, "agreement": "They agree on its sign, and span 0.24 eV (3% of ωB97M-V's).", "of_which_eV": {"zero-point": -0.1, "spin–orbit": 0.0}, "dissociation_energy_of_AlMe⁺_into_these_in_ωB97M-V_eV": 1.04}, {"dissociative ionisation": "e⁻ + AlMe → Al + CH3⁺ + 2 e⁻", "eV": {"ωB97M-V": 12.86, "PBE0-D3(BJ)": 12.93, "r²SCAN-D4": 12.95, "B2GP-PLYP-D3(BJ)": 12.74, "CCSD(T)": 12.85}, "agreement": "They agree on its sign, and span 0.21 eV (2% of ωB97M-V's).", "of_which_eV": {"zero-point": -0.06, "spin–orbit": -0.01}, "dissociation_energy_of_AlMe⁺_into_these_in_ωB97M-V_eV": 5.12}, {"dissociative attachment": "e⁻ + AlMe → Al⁻ + CH3", "eV": {"ωB97M-V": 2.8, "PBE0-D3(BJ)": 2.43, "r²SCAN-D4": 2.22, "B2GP-PLYP-D3(BJ)": 2.66, "CCSD(T)": 2.61}, "agreement": "They agree on its sign, and span 0.58 eV (21% of ωB97M-V's).", "of_which_eV": {"zero-point": -0.1, "spin–orbit": 0.0}}, {"dissociative attachment": "e⁻ + AlMe → Al + CH3⁻", "eV": {"ωB97M-V": 3.07, "PBE0-D3(BJ)": 3.01, "r²SCAN-D4": 2.93, "B2GP-PLYP-D3(BJ)": 3.01, "CCSD(T)": 2.99}, "agreement": "They agree on its sign, and span 0.14 eV (5% of ωB97M-V's).", "of_which_eV": {"zero-point": -0.13, "spin–orbit": -0.01}}, {"ion pair": "e⁻ + AlMe → Al⁺ + CH3⁻ + e⁻", "eV": {"ωB97M-V": 8.73, "PBE0-D3(BJ)": 9.1, "r²SCAN-D4": 9.09, "B2GP-PLYP-D3(BJ)": 8.9, "CCSD(T)": 8.95}, "agreement": "They agree on its sign, and span 0.37 eV (4% of ωB97M-V's).", "of_which_eV": {"zero-point": -0.13, "spin–orbit": 0.0}}]}], "notes": ["In ωB97M-V the lowest dissociative ionisation here is e⁻ + AlMe → Al⁺ + CH3 + 2 e⁻, at 8.78 eV. It's the lowest in the other methods too.", "In ωB97M-V the lowest dissociative attachment here is e⁻ + AlMe → Al⁻ + CH3, at 2.80 eV. It's the lowest in the other methods too."]}, "structures": [{"species": "AlMe", "spin": "singlet", "in_ωB97X-D3(BJ)": {"parts": [{"part": "Al", "count": 1, "Hirshfeld_charge_e": 0.24}, {"part": "Me", "count": 1, "distances_Å": {"Al–C": 1.986}, "Hirshfeld_charge_e": -0.24}], "zero_point_energy_eV": 0.916, "harmonic_wavenumbers_cm⁻¹": "452 452 592 1208 1436 1436 3012 3093 3093", "atoms_Å": "Al 0.000 0.000 0.000; C 1.124 -0.849 -1.400; H 0.803 -0.557 -2.409; H 2.180 -0.564 -1.301; H 1.078 -1.945 -1.350"}}, {"species": "AlMe⁺", "spin": "doublet", "⟨S²⟩_in_ωB97M-V": 0.76, "starts_relaxed": {"by the learned potential": 10, "by DFT": 3}, "in_ωB97X-D3(BJ)": {"parts": [{"part": "Al", "count": 1, "Hirshfeld_charge_e": 0.9, "Hirshfeld_spin": 0.68}, {"part": "Me", "count": 1, "distances_Å": {"Al–C": 1.97}, "Hirshfeld_charge_e": 0.1, "Hirshfeld_spin": 0.32}], "zero_point_energy_eV": 0.94, "harmonic_wavenumbers_cm⁻¹": "541 633 633 1149 1409 1409 3053 3171 3171", "atoms_Å": "Al 0.000 0.000 0.000; C -0.489 1.397 -1.299; H 0.301 1.428 -2.054; H -1.451 1.113 -1.734; H -0.557 2.340 -0.750"}}], "run_times": ["ωB97X-D3(BJ) relaxations of a neutral species, with its vibrations, and its single points in four functionals and with spin–orbit coupling, and its ions at that structure, its Hartree–Fock orbitals and its dipole in small fields, in PySCF, 3 runs (1 to 5 atoms): 32 to 60 s each on 4 vCPUs (AMD EPYC).", "CCSD(T) in a quadruple-zeta basis, in PySCF, 8 runs (1 to 5 atoms): 8 to 24 s each on 4 vCPUs (AMD EPYC).", "search over the ions' shapes, conformers and spins, with the learned potential OrbMol-v2, 2 runs (4 to 5 atoms): 19 to 24 s each on 4 vCPUs (AMD EPYC).", "ωB97X-D3(BJ) relaxations of a cation, with its vibrations, and its single points in four functionals and with spin–orbit coupling, in PySCF, 3 runs (1 to 5 atoms): 9 to 71 s each on 4 vCPUs (AMD EPYC).", "ωB97X-D3(BJ) relaxations of an anion, in PySCF (5 atoms): 89 s on 4 vCPUs (AMD EPYC).", "ωB97X-D3(BJ) relaxations of an anion, with its vibrations, and its single points in four functionals and with spin–orbit coupling, in PySCF, 2 runs (1 to 4 atoms): 21 to 29 s each on 4 vCPUs (AMD EPYC)."]}